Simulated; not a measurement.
{"material": "HfNi₂Ga on Ga₂AsP(110)", "family": "metallic compounds on III–V and II–VI semiconductors", "design": {"semiconductor": "Ga2AsP", "face": "(110)", "contact": "HfNi2Ga"}, "name": "HfNi₂Ga on Ga₂AsP(110)", "semiconductor": "Ga2AsP", "semiconductor_face": "(110)", "contact": "HfNi2Ga", "contact_structure": "relaxed from COD 1523077", "contact_space_group": "Fm-3m", "spin": "none, so any magnetic order is left out", "terminating_element": null, "segregated_element": null, "method": "Periodic cells of alternating semiconductor and contact, each with two interfaces and its own orientation of the contact, which takes the strain. The learned potential PET-MAD chose each cell's endings and arrangement. Our DFT code then relaxed all but the semiconductor's middle in r²SCAN (PAW, 480 eV). A barrier joins r²SCAN's Fermi level to the bulk's HSE06 band edges through the electrostatic potential in that middle, with spin–orbit coupling in the valence edge. It and the interface energy are means of the cell's two interfaces. The interface energy is against the bulk semiconductor and the strained contact, whose strain energy is the learned potential's, at the chemical potentials given, which are in the middle of any range that is left free, and against the pure element for any added atoms. That with no reservoir has each cell at the potentials that favour it least, of those that the two crystals allow with the difference between the two mixed elements held as given. A relaxation has settled once its forces are under 0.12 eV/Å and the next step promises under 0.03 eV, or once they are under 0.35 eV/Å and two steps have gained under 0.03 eV.", "check_against_measurements": {"summary": "This method failed its comparison with measurements on such contacts. Against 47 published barriers of cleanly laid contacts on III–V crystals, nearly all pure metals and two on an antimony-covered face, it was 0.30 eV off (root mean square), and 0.19 eV too low on average. The difference between two contacts on one crystal was 0.22 eV off, which is worse than the 0.17 eV of predicting none, though the difference between two semiconductors under one metal did beat that. These compounds, the ordered alloys and interface energies are unchecked. So these values are this method's, and aren't known to be a real contact's.", "properties": {}}, "notes": ["with one cell, the barrier is that of the arrangement found, and another search could give a different one", "arsenic's chemical potential is against its layers as r²SCAN relaxed them, which lie much further apart than in grey arsenic", "every interface is clean and at 0 K; the search lets the outer 3 to 4 Å of each crystal mix, which for a reactive metal can take up most or all of the contact, as that may be only 11 Å thick", "the search is short and can miss the lowest arrangement, and the barriers have no image lowering or band bending", "the k-mesh is shifted to leave out the zone's centre, so states at a band's very edge aren't sampled; a negative barrier means that the Fermi level lies in the band, and its size is rough", "VASP supplied the band edges' small steps from the k-mesh to the true extrema, and the spin–orbit shift", "the two mixed elements' chemical potentials differ as the energies of formation of GaAs and GaP do, or as nearly as the contact allows", "Ga₂AsP is an ordered crystal, which stands for the alloy with equal parts"], "electron_barrier_eV": 0.99, "hole_barrier_eV": 0.82, "hse06_band_gap_eV": 1.81, "interface_energy_J_per_m2": 0.85, "interface_energy_with_no_reservoir_J_per_m2": 1.04, "values_are": "means over the cells", "cells_without_a_result": 0, "barrier_standard_error_eV": 0.14, "barrier_standard_error_is": "from the 0.14 eV by which such a contact's cells usually scatter", "chemical_potentials_against_the_elements_eV": {"Ga": -0.44, "As": -0.44, "P": -0.59, "Hf": -0.89, "Ni": -0.44}, "cells": [{"contact_face": "(100)", "contact_strains_percent": [3.2, -2.7], "area_angstrom2": 109.3, "formula": "As35Ga89Hf24Ni52P30", "electron_barrier_eV": 0.99, "hole_barrier_eV": 0.82, "interface_energy_J_per_m2": 0.85, "k_mesh": [4, 2, 1], "largest_force_eV_per_angstrom": 0.041, "relaxation_settled": true, "thickest_mixed_layer_angstrom": 0.0, "contact_atoms": 100, "contact_atoms_over_3.6_angstrom_from_the_semiconductors": 60, "structure_from_the_learned_potential": {"lattice_angstrom": [[-7.861, 5.561, 0.0], [-3.93, -11.122, 0.0], [-0.775, 4.772, 38.246]], "species": ["Ni", "Ni", "Ni", "Ni", "Ni", "Ni", "Ni", "Ni", "Ni", "Ni", "Ni", "Ni", "Ga", "Ga", "Ga", "Ga", "Ga", "Hf", "Ga", "Hf", "Hf", "Hf", "Hf", "Hf", "Ni", "Ni", "Ni", "Ni", "Ni", "Ni", "Ni", "Ni", "Ni", "As", "As", "As", "Ga", "Ga", "Ga", "Ga", "Ga", "As", "As", "Ga", "P", "P", "Ga", "P", "P", "P", "Ga", "Ga", "Ga", "Ga", "Ga", "Ga", "Ga", "Ga", "As", "As", "As", "As", "As", "Ga", "P", "Ga", "P", "Ga", "P", "Ga", "P", "Ga", "P", "As", "Ga", "As", "Ga", "As", "Ga", "As", "Ga", "As", "Ga", "Ga", "P", "Ga", "P", "Ga", "P", "Ga", "P", "Ga", "P", "As", "Ga", "As", "Ga", "As", "Ga", "As", "Ga", "As", "Ga", "Ga", "P", "Ga", "P", "Ga", "P", "Ga", "P", "Ga", "P", "As", "Ga", "As", "Ga", "As", "Ga", "As", "Ga", "As", "Ga", "Ga", "P", "Ga", "P", "Ga", "P", "Ga", "P", "Ga", "P", "As", "As", "As", "As", "As", "Ga", "Ga", "Ga", "Ga", "Ga", "Ga", "Ga", "Ga", "P", "P", "Ga", "P", "P", "Ga", "P", "As", "As", "Ga", "As", "Ga", "Ga", "Ga", "Ga", "As", "As", "Ni", "Ni", "Ni", "Ni", "Ni", "Ni", "Ni", "Hf", "Hf", "Hf", "Hf", "Hf", "Ga", "Ga", "Ga", "Ga", "Ga", "Hf", "Ga", "Ni", "Ni", "Ni", "Ni", "Ni", "Ni", "Ni", "Ni", "Ni", "Ni", "Ni", "Ni", "Ga", "Ga", "Ga", "Ga", "Ga", "Ga", "Hf", "Hf", "Hf", "Hf", "Hf", "Hf", "Ni", "Ni", "Ni", "Ni", "Ni", "Ni", "Ni", "Ni", "Ni", "Ni", "Ni", "Ni", "Ga", "Ga", "Ga", "Ga", "Ga", "Ga", "Hf", "Hf", "Hf", "Hf", "Hf", "Hf"], "cartesian_positions_angstrom": [[-0.951, -0.396, -16.321], [-2.093, -2.986, -16.31], [-3.025, -5.684, -16.194], [-7.858, -1.141, -16.22], [-8.982, -3.576, -16.062], [-6.957, -7.822, -16.204], [-6.907, 1.535, -16.165], [-4.957, -2.029, -16.098], [-4.263, 0.641, -16.08], [-5.44, -4.694, -15.944], [-3.67, -8.319, -15.967], [-6.34, 4.232, -15.931], [-8.85, 0.784, -14.995], [-3.05, -1.111, -14.914], [-6.8, -3.044, -14.857], [-10.75, -4.784, -14.764], [-5.154, -6.769, -14.762], [-7.953, -5.691, -14.926], [-5.076, 2.522, -14.76], [-1.845, 1.462, -14.744], [-8.206, 3.487, -14.377], [-3.666, -3.906, -14.281], [-6.108, -0.278, -14.344], [-9.716, -1.85, -14.264], [-7.145, -7.772, -13.406], [-3.969, 0.767, -13.358], [-5.892, -4.935, -13.355], [-4.066, -8.28, -13.254], [-5.885, 4.371, -13.276], [-9.6, 0.409, -12.854], [-4.033, -10.646, -12.774], [-7.927, -3.408, -12.824], [-2.113, -0.826, -12.749], [-3.873, -6.071, -12.363], [-7.809, -1.094, -12.242], [-7.88, -5.796, -12.206], [-5.215, 2.344, -12.058], [-10.136, -3.628, -11.972], [-5.941, -9.336, -11.988], [-1.986, -3.006, -11.907], [-5.75, -3.084, -11.874], [-4.231, -1.098, -11.925], [-7.694, 4.046, -11.707], [-7.835, 0.057, -10.011], [-5.849, 1.436, -9.89], [-1.948, -4.144, -9.827], [-3.931, -5.467, -9.907], [-5.85, -4.077, -9.716], [-9.866, -4.192, -9.693], [-1.987, 1.244, -9.715], [-7.827, -5.38, -9.783], [-3.997, -0.022, -9.703], [-7.846, 5.543, -9.692], [-5.878, 2.722, -7.88], [-1.953, -2.868, -7.81], [-5.885, -8.394, -7.865], [-9.826, -2.761, -7.828], [-5.914, -2.797, -7.762], [-7.851, -1.339, -7.952], [-3.941, -6.935, -7.945], [-7.845, -6.963, -7.929], [-3.924, -1.445, -7.782], [-7.854, 4.104, -7.776], [-7.875, -5.538, -5.921], [-5.878, 1.384, -5.908], [-7.849, 0.036, -5.925], [-9.82, -4.157, -5.899], [-3.949, -5.535, -5.926], [-1.95, 1.4, -5.892], [-3.909, 0.06, -5.877], [-5.917, -4.194, -5.866], [-3.919, -11.066, -5.877], [-1.972, -4.212, -5.872], [-7.861, -6.951, -3.931], [-5.896, 2.732, -3.931], [-7.861, -1.39, -3.931], [-9.826, -2.83, -3.931], [-3.93, -6.951, -3.931], [-5.896, -8.391, -3.931], [-3.93, -1.39, -3.931], [-5.896, -2.83, -3.931], [-7.861, 4.171, -3.931], [-1.965, -2.83, -3.931], [-7.861, -5.512, -1.965], [-5.896, 1.39, -1.965], [-7.861, 0.049, -1.965], [-9.826, -4.171, -1.965], [-3.93, -5.512, -1.965], [-1.965, 1.39, -1.965], [-3.93, 0.049, -1.965], [-5.896, -4.171, -1.965], [-3.93, -11.073, -1.965], [-1.965, -4.171, -1.965], [-7.861, -6.951, 0.0], [-5.896, 2.732, 0.0], [-7.861, -1.39, 0.0], [-9.826, -2.83, 0.0], [-3.93, -6.951, 0.0], [-5.896, -8.391, 0.0], [-3.93, -1.39, 0.0], [-5.896, -2.83, 0.0], [-7.861, 4.171, 0.0], [-1.965, -2.83, 0.0], [-7.861, -5.512, 1.965], [-5.896, 1.39, 1.965], [-7.861, 0.049, 1.965], [-9.826, -4.171, 1.965], [-3.93, -5.512, 1.965], [-1.965, 1.39, 1.965], [-3.93, 0.049, 1.965], [-5.896, -4.171, 1.965], [-3.93, -11.073, 1.965], [-1.965, -4.171, 1.965], [-7.861, -6.951, 3.931], [-5.896, 2.732, 3.931], [-7.861, -1.39, 3.931], [-9.826, -2.83, 3.931], [-3.93, -6.951, 3.931], [-5.896, -8.391, 3.931], [-3.93, -1.39, 3.931], [-5.896, -2.83, 3.931], [-7.861, 4.171, 3.931], [-1.965, -2.83, 3.931], [-7.848, -5.496, 5.858], [-5.914, 1.347, 5.87], [-7.885, 0.027, 5.924], [-9.816, -4.167, 5.887], [-3.949, -5.517, 5.904], [-1.954, 1.362, 5.893], [-3.936, 0.024, 5.928], [-5.898, -4.14, 5.93], [-3.913, -11.08, 5.887], [-1.986, -4.18, 5.887], [-7.861, -7.063, 7.707], [-7.865, 4.128, 7.818], [-3.923, -6.959, 7.881], [-7.891, -1.355, 7.961], [-3.937, -1.338, 7.964], [-1.995, -2.796, 7.81], [-9.82, -2.82, 7.844], [-5.916, -2.757, 7.901], [-5.867, -8.424, 7.854], [-5.914, 2.682, 7.812], [-7.876, -5.602, 9.565], [-3.909, -5.421, 9.755], [-7.884, 5.556, 9.756], [-9.825, -4.286, 9.699], [-5.955, -4.247, 9.761], [-7.899, 0.12, 9.918], [-1.975, -4.055, 9.803], [-1.919, 1.419, 9.871], [-3.935, 0.082, 10.003], [-5.91, 1.433, 9.865], [-7.829, -6.924, 11.63], [-7.951, 4.346, 11.932], [-5.949, 2.754, 11.868], [-3.891, -6.245, 12.022], [-9.705, -3.736, 11.97], [-1.992, -2.936, 11.94], [-5.39, -8.678, 12.004], [-6.413, -4.087, 12.102], [-3.943, -1.269, 12.087], [-7.698, -0.578, 12.329], [-5.554, 0.525, 12.669], [-5.992, -6.435, 13.078], [-1.917, -4.986, 13.232], [-3.738, -10.293, 13.209], [-7.949, -2.802, 13.308], [-8.53, -5.436, 13.299], [-2.679, -7.606, 13.437], [-5.696, -1.818, 14.18], [-2.107, -0.221, 13.99], [-7.579, 1.662, 14.203], [-7.911, -7.882, 14.181], [-4.008, -5.571, 14.655], [-4.784, -8.498, 14.541], [-6.682, 4.514, 14.535], [-2.744, -3.036, 14.616], [-6.768, -4.645, 14.689], [-8.768, -1.072, 14.787], [-9.755, -3.903, 14.942], [-4.858, 0.736, 14.852], [-6.12, -6.878, 15.741], [-0.875, -2.003, 15.87], [-4.322, -10.618, 15.709], [-8.547, -6.042, 15.884], [-4.852, -3.537, 16.0], [-7.405, -2.69, 16.009], [-2.77, 1.527, 15.92], [-9.443, 0.865, 16.007], [-3.657, -1.05, 16.0], [-2.898, -7.334, 16.144], [-5.874, 2.661, 16.083], [-6.82, -0.043, 16.119], [-7.72, 1.793, 17.533], [-5.721, -1.908, 17.572], [-3.833, -5.59, 17.58], [-9.648, -3.744, 17.698], [-7.718, -7.586, 17.53], [-1.837, -0.167, 17.576], [-4.785, -8.519, 17.434], [-6.807, 4.671, 17.423], [-4.725, 0.835, 17.587], [-2.772, -2.91, 17.534], [-8.708, -1.051, 17.636], [-6.734, -4.819, 17.507], [-2.971, -7.461, 18.96], [-8.802, -5.63, 18.999], [-2.753, 1.83, 19.05], [-0.746, -2.009, 19.074], [-6.686, -0.11, 18.962], [-4.823, -3.796, 19.007], [-5.843, 2.785, 18.973], [-3.855, -1.086, 19.066], [-1.798, -4.696, 19.11], [-7.6, -2.989, 19.115], [-5.617, -6.612, 19.135], [-3.77, -10.266, 19.151], [-8.691, -1.045, 20.506], [-6.66, -4.773, 20.556], [-4.748, -8.505, 20.557], [-6.748, 4.525, 20.567], [-4.751, 0.9, 20.519], [-2.801, -2.812, 20.54], [-1.835, -0.113, 20.475], [-7.652, 1.662, 20.589], [-5.77, -1.913, 20.63], [-3.709, -5.624, 20.641], [-9.707, -3.738, 20.58], [-7.762, -7.434, 20.49]]}, "structure_relaxed_in_r2scan": {"lattice_angstrom": [[-7.861, 5.561, 0.0], [-3.93, -11.122, 0.0], [-0.8, 4.762, 38.236]], "species": ["Ni", "Ni", "Ni", "Ni", "Ni", "Ni", "Ni", "Ni", "Ni", "Ni", "Ni", "Ni", "Ga", "Ga", "Ga", "Ga", "Ga", "Hf", "Ga", "Hf", "Hf", "Hf", "Hf", "Hf", "Ni", "Ni", "Ni", "Ni", "Ni", "Ni", "Ni", "Ni", "Ni", "As", "As", "As", "Ga", "Ga", "Ga", "Ga", "Ga", "As", "As", "Ga", "P", "P", "Ga", "P", "P", "P", "Ga", "Ga", "Ga", "Ga", "Ga", "Ga", "Ga", "Ga", "As", "As", "As", "As", "As", "Ga", "P", "Ga", "P", "Ga", "P", "Ga", "P", "Ga", "P", "As", "Ga", "As", "Ga", "As", "Ga", "As", "Ga", "As", "Ga", "Ga", "P", "Ga", "P", "Ga", "P", "Ga", "P", "Ga", "P", "As", "Ga", "As", "Ga", "As", "Ga", "As", "Ga", "As", "Ga", "Ga", "P", "Ga", "P", "Ga", "P", "Ga", "P", "Ga", "P", "As", "Ga", "As", "Ga", "As", "Ga", "As", "Ga", "As", "Ga", "Ga", "P", "Ga", "P", "Ga", "P", "Ga", "P", "Ga", "P", "As", "As", "As", "As", "As", "Ga", "Ga", "Ga", "Ga", "Ga", "Ga", "Ga", "Ga", "P", "P", "Ga", "P", "P", "Ga", "P", "As", "As", "Ga", "As", "Ga", "Ga", "Ga", "Ga", "As", "As", "Ni", "Ni", "Ni", "Ni", "Ni", "Ni", "Ni", "Hf", "Hf", "Hf", "Hf", "Hf", "Ga", "Ga", "Ga", "Ga", "Ga", "Hf", "Ga", "Ni", "Ni", "Ni", "Ni", "Ni", "Ni", "Ni", "Ni", "Ni", "Ni", "Ni", "Ni", "Ga", "Ga", "Ga", "Ga", "Ga", "Ga", "Hf", "Hf", "Hf", "Hf", "Hf", "Hf", "Ni", "Ni", "Ni", "Ni", "Ni", "Ni", "Ni", "Ni", "Ni", "Ni", "Ni", "Ni", "Ga", "Ga", "Ga", "Ga", "Ga", "Ga", "Hf", "Hf", "Hf", "Hf", "Hf", "Hf"], "cartesian_positions_angstrom": [[-0.953, -0.419, -16.305], [-2.095, -2.992, -16.307], [-3.003, -5.65, -16.155], [-7.862, -1.123, -16.205], [-8.973, -3.577, -16.044], [-6.981, -7.785, -16.217], [-6.9, 1.521, -16.138], [-4.964, -2.021, -16.085], [-4.285, 0.613, -16.04], [-5.417, -4.678, -15.932], [-3.647, -8.314, -15.934], [-6.3, 4.224, -15.943], [-8.859, 0.8, -14.928], [-3.031, -1.113, -14.923], [-6.806, -3.046, -14.864], [-10.752, -4.802, -14.798], [-5.162, -6.77, -14.781], [-7.957, -5.688, -14.904], [-5.066, 2.507, -14.769], [-1.855, 1.465, -14.752], [-8.182, 3.481, -14.401], [-3.684, -3.834, -14.22], [-6.11, -0.292, -14.322], [-9.717, -1.832, -14.266], [-7.165, -7.768, -13.391], [-3.97, 0.795, -13.342], [-5.879, -4.948, -13.349], [-4.072, -8.266, -13.25], [-5.897, 4.366, -13.27], [-9.594, 0.413, -12.742], [-4.044, -10.639, -12.816], [-7.923, -3.43, -12.843], [-2.116, -0.818, -12.754], [-3.878, -6.082, -12.374], [-7.8, -1.102, -12.263], [-7.871, -5.8, -12.207], [-5.235, 2.336, -12.073], [-10.138, -3.646, -11.999], [-5.947, -9.351, -11.991], [-1.941, -2.981, -11.897], [-5.75, -3.107, -11.865], [-4.245, -1.108, -11.948], [-7.712, 4.07, -11.695], [-7.833, 0.046, -10.017], [-5.858, 1.442, -9.896], [-1.948, -4.161, -9.831], [-3.934, -5.492, -9.927], [-5.85, -4.094, -9.705], [-9.892, -4.19, -9.698], [-1.992, 1.257, -9.713], [-7.842, -5.372, -9.788], [-3.998, -0.022, -9.723], [-7.86, 5.545, -9.675], [-5.874, 2.717, -7.881], [-1.954, -2.869, -7.824], [-5.893, -8.39, -7.863], [-9.833, -2.764, -7.835], [-5.904, -2.802, -7.766], [-7.848, -1.346, -7.951], [-3.947, -6.932, -7.934], [-7.85, -6.954, -7.923], [-3.922, -1.438, -7.788], [-7.855, 4.099, -7.766], [-7.872, -5.529, -5.918], [-5.878, 1.386, -5.905], [-7.85, 0.04, -5.927], [-9.819, -4.152, -5.898], [-3.946, -5.527, -5.921], [-1.954, 1.405, -5.89], [-3.909, 0.062, -5.878], [-5.913, -4.188, -5.864], [-3.92, -11.059, -5.876], [-1.972, -4.204, -5.877], [-7.861, -6.951, -3.931], [-5.896, 2.732, -3.931], [-7.861, -1.39, -3.931], [-9.826, -2.83, -3.931], [-3.93, -6.951, -3.931], [-5.896, -8.391, -3.931], [-3.93, -1.39, -3.931], [-5.896, -2.83, -3.931], [-7.861, 4.171, -3.931], [-1.965, -2.83, -3.931], [-7.861, -5.512, -1.965], [-5.896, 1.39, -1.965], [-7.861, 0.049, -1.965], [-9.826, -4.171, -1.965], [-3.93, -5.512, -1.965], [-1.965, 1.39, -1.965], [-3.93, 0.049, -1.965], [-5.896, -4.171, -1.965], [-3.93, -11.073, -1.965], [-1.965, -4.171, -1.965], [-7.861, -6.951, 0.0], [-5.896, 2.732, 0.0], [-7.861, -1.39, 0.0], [-9.826, -2.83, 0.0], [-3.93, -6.951, 0.0], [-5.896, -8.391, 0.0], [-3.93, -1.39, 0.0], [-5.896, -2.83, 0.0], [-7.861, 4.171, 0.0], [-1.965, -2.83, 0.0], [-7.861, -5.512, 1.965], [-5.896, 1.39, 1.965], [-7.861, 0.049, 1.965], [-9.826, -4.171, 1.965], [-3.93, -5.512, 1.965], [-1.965, 1.39, 1.965], [-3.93, 0.049, 1.965], [-5.896, -4.171, 1.965], [-3.93, -11.073, 1.965], [-1.965, -4.171, 1.965], [-7.861, -6.951, 3.931], [-5.896, 2.732, 3.931], [-7.861, -1.39, 3.931], [-9.826, -2.83, 3.931], [-3.93, -6.951, 3.931], [-5.896, -8.391, 3.931], [-3.93, -1.39, 3.931], [-5.896, -2.83, 3.931], [-7.861, 4.171, 3.931], [-1.965, -2.83, 3.931], [-7.844, -5.494, 5.866], [-5.905, 1.358, 5.882], [-7.877, 0.036, 5.919], [-9.812, -4.164, 5.889], [-3.944, -5.513, 5.903], [-1.947, 1.368, 5.89], [-3.928, 0.034, 5.925], [-5.891, -4.137, 5.928], [-3.905, -11.074, 5.886], [-1.979, -4.177, 5.876], [-7.847, -7.052, 7.728], [-7.843, 4.128, 7.816], [-3.92, -6.964, 7.872], [-7.882, -1.355, 7.941], [-3.924, -1.342, 7.95], [-1.974, -2.795, 7.796], [-9.816, -2.82, 7.851], [-5.909, -2.761, 7.906], [-5.863, -8.431, 7.861], [-5.888, 2.68, 7.846], [-7.858, -5.575, 9.588], [-3.912, -5.41, 9.735], [-7.878, 5.55, 9.763], [-9.821, -4.276, 9.714], [-5.945, -4.221, 9.778], [-7.898, 0.105, 9.916], [-1.967, -4.06, 9.761], [-1.912, 1.42, 9.874], [-3.902, 0.065, 9.996], [-5.892, 1.407, 9.89], [-7.789, -6.909, 11.64], [-7.919, 4.322, 11.938], [-5.893, 2.791, 11.881], [-3.864, -6.158, 12.034], [-9.715, -3.732, 11.987], [-1.938, -2.986, 11.92], [-5.469, -8.768, 12.08], [-6.264, -4.015, 12.149], [-3.95, -1.313, 12.092], [-7.694, -0.571, 12.314], [-5.54, 0.545, 12.533], [-5.96, -6.439, 13.068], [-1.94, -5.005, 13.224], [-3.797, -10.268, 13.217], [-7.938, -2.795, 13.281], [-8.515, -5.446, 13.324], [-2.716, -7.569, 13.426], [-5.708, -1.792, 14.147], [-2.117, -0.196, 13.97], [-7.614, 1.688, 14.15], [-7.907, -7.838, 14.23], [-4.012, -5.56, 14.667], [-4.76, -8.478, 14.597], [-6.682, 4.56, 14.544], [-2.745, -3.033, 14.615], [-6.769, -4.639, 14.696], [-8.774, -1.068, 14.763], [-9.743, -3.872, 14.887], [-4.863, 0.77, 14.772], [-6.108, -6.842, 15.756], [-0.876, -2.002, 15.821], [-4.316, -10.599, 15.731], [-8.571, -5.96, 15.954], [-4.86, -3.479, 15.941], [-7.403, -2.682, 15.966], [-2.769, 1.509, 15.902], [-9.436, 0.876, 15.964], [-3.654, -1.038, 15.96], [-2.902, -7.379, 16.152], [-5.934, 2.651, 16.015], [-6.825, -0.005, 16.063], [-7.748, 1.784, 17.54], [-5.75, -1.909, 17.585], [-3.827, -5.602, 17.574], [-9.662, -3.757, 17.656], [-7.725, -7.591, 17.513], [-1.847, -0.165, 17.574], [-4.828, -8.494, 17.461], [-6.837, 4.617, 17.422], [-4.772, 0.822, 17.537], [-2.763, -2.898, 17.522], [-8.689, -1.043, 17.584], [-6.71, -4.789, 17.491], [-2.913, -7.461, 18.953], [-8.775, -5.635, 18.915], [-2.829, 1.8, 19.037], [-0.776, -2.004, 19.08], [-6.717, -0.131, 18.996], [-4.783, -3.795, 18.982], [-5.841, 2.755, 18.983], [-3.849, -1.077, 19.055], [-1.8, -4.729, 19.128], [-7.668, -2.974, 19.132], [-5.665, -6.594, 19.14], [-3.791, -10.285, 19.089], [-8.724, -1.063, 20.503], [-6.688, -4.767, 20.55], [-4.756, -8.506, 20.519], [-6.756, 4.519, 20.545], [-4.785, 0.887, 20.503], [-2.819, -2.815, 20.542], [-1.846, -0.107, 20.504], [-7.664, 1.686, 20.583], [-5.756, -1.935, 20.631], [-3.748, -5.62, 20.631], [-9.744, -3.793, 20.573], [-7.798, -7.436, 20.479]]}}], "notes_on_the_results": {"notes": ["the search could add or remove atoms at the chemical potentials given, as if from a reservoir, and the interface energy includes what that gained; had the two crystals been their only source, with pure elements left over or the alloy's proportions shifted, the same cells would give 1.04 J/m², or less if those elements reacted in turn"]}, "run_times": ["structure search with the learned potential PET-MAD, 3 runs (186 to 230 atoms): 566 to 625 s each on 16 vCPUs (Intel Xeon).", "r²SCAN relaxation in our DFT code (230 atoms): 366 s on 60 vCPUs (AMD EPYC).", "r²SCAN single point in our DFT code (230 atoms): 935 s on 60 vCPUs (AMD EPYC)."]}